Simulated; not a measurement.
{"material": "amorphous Fe₆₈B₁₆Ni₁₀Mo₄Si₂", "nominal_atomic_percent": {"B": 16.0, "Fe": 68.0, "Mo": 4.0, "Ni": 10.0, "Si": 2.0}, "how_its_cells_were_made": "The learned potential PET-OMat-S 1.0 cooled 4 melts of about 100 atoms (starting temperature 2500 to 2800 K) at 69 to 76 K/ps, with its pressure corrected to DFT's, to 45% of their starting temperature, and then to 300 K in a few ps. VASP, in r²SCAN at one k-point, with collinear spin from a ferromagnetic start, then relaxed each glass's atoms and volume at 0 K. So fast a quench leaves more disorder than a real glass has, and the composition may really crystallise or unmix.", "cell": "Number 3 of 4. One cell's values scatter about the glass's.", "atoms_in_the_cell": {"B": 16, "Fe": 68, "Mo": 4, "Ni": 10, "Si": 2}, "structure": {"method": "A learned potential's quench, relaxed in r²SCAN by VASP.", "cubic_cell_side_angstrom": 10.295, "positions_angstrom": {"B": [[6.86, 8.62, 2.07], [10.0, 1.46, 8.52], [0.88, 4.66, 0.3], [6.56, 6.9, 2.34], [8.54, 4.69, 1.03], [4.1, 9.89, 4.29], [5.97, 1.65, 2.57], [1.56, 6.57, 3.16], [0.92, 8.79, 6.76], [5.52, 9.54, 1.36], [4.21, 9.28, 7.51], [2.32, 0.18, 9.08], [1.9, 2.73, 4.46], [0.03, 7.84, 10.07], [3.41, 7.53, 9.88], [3.56, 7.65, 6.79]], "Fe": [[7.74, 4.02, 9.26], [0.66, 4.41, 8.37], [7.48, 7.88, 4.03], [2.6, 8.55, 3.59], [1.18, 0.02, 2.23], [3.11, 1.38, 0.27], [2.54, 3.66, 10.08], [0.59, 9.21, 4.58], [1.6, 6.48, 10.13], [0.47, 0.61, 6.47], [5.09, 3.44, 10.09], [1.87, 9.07, 0.26], [8.21, 1.29, 9.73], [8.94, 3.58, 5.0], [9.0, 2.9, 7.49], [4.04, 1.21, 8.27], [5.61, 1.13, 0.19], [4.4, 5.8, 6.26], [6.29, 2.29, 8.15], [6.33, 3.55, 3.82], [2.75, 9.59, 6.04], [7.15, 3.03, 1.38], [2.78, 6.01, 8.06], [4.25, 9.48, 9.83], [7.92, 1.7, 3.53], [3.11, 7.22, 1.63], [4.89, 8.26, 5.44], [0.39, 7.07, 8.07], [2.88, 1.94, 6.17], [9.81, 3.19, 0.03], [1.0, 4.64, 4.02], [6.24, 10.09, 3.8], [0.29, 9.69, 8.58], [0.55, 7.98, 1.97], [4.94, 3.21, 6.08], [3.89, 0.15, 2.21], [8.49, 0.28, 7.54], [7.34, 0.38, 1.64], [5.67, 4.98, 8.21], [0.76, 1.09, 0.02], [9.29, 3.55, 2.68], [4.13, 5.59, 10.09], [6.96, 6.81, 9.13], [9.82, 6.89, 3.87], [4.94, 8.13, 3.01], [9.52, 9.57, 0.54], [9.0, 9.47, 2.92], [0.03, 1.56, 4.14], [5.41, 7.55, 0.63], [2.43, 8.47, 8.25], [2.42, 4.43, 6.06], [4.34, 2.77, 1.93], [4.98, 0.43, 6.13], [0.03, 5.53, 1.89], [6.68, 5.37, 0.56], [5.9, 6.03, 4.43], [9.48, 1.41, 1.75], [6.16, 9.94, 8.15], [4.63, 1.69, 4.11], [0.13, 5.45, 6.14], [1.81, 7.12, 5.7], [2.45, 4.95, 1.87], [7.03, 9.18, 10.18], [8.68, 8.26, 8.73], [3.39, 6.21, 4.05], [8.38, 7.35, 1.15], [6.66, 6.94, 6.65], [9.44, 5.84, 9.84]], "Mo": [[9.23, 7.96, 6.21], [4.98, 5.31, 2.24], [7.15, 1.73, 5.85], [1.62, 2.63, 2.2]], "Ni": [[4.81, 7.5, 8.36], [0.64, 2.97, 6.12], [3.6, 3.69, 8.0], [8.19, 5.77, 5.19], [3.58, 3.85, 4.05], [1.63, 2.05, 8.27], [8.76, 10.24, 5.08], [7.8, 5.41, 2.82], [2.36, 0.76, 4.14], [8.51, 5.66, 7.62]], "Si": [[6.98, 9.3, 6.02], [7.04, 4.25, 6.43]]}}, "density": {"method": "The volume that VASP's r²SCAN gave after the learned potential's quench.", "known_error": "Against 31 measured amorphous metals it was 3% high on average, and its root-mean-square error in a change was 9%.", "g_per_cm3": 7.61}}